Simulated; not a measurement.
{"formula": "Y3BiRu4O14", "space_group": "R-3m", "property": "magnetic ground state among collinear orders", "method": {"name": "r²SCAN", "program": "dft", "known_error": "On insulators without a U in our tests, it told rightly whether a magnet has a net moment or is an antiferromagnet in 124 of 135, missed measured ordered moments by 0.4 μB on average, and gave an order to 9 of 22 that really have none. Its competing phases and elements may have used one too. Put on one zero, their energies agreed within 0.13 meV per atom in nine of ten, but about one magnetic run in fifty ended in another state."}, "notes": ["The moments are spins alone, and a site's is that within a sphere whose radius is about 0.4 of its atom's shortest bond. That holds only a third to three quarters of a 4d or 5d ion's spin.", "A label such as Ru1 counts that element's sites, in the structure's order.", "The values with spin–orbit coupling rest on a further run, with no atom moved and the spins started along c. All the others leave it out.", "The magnetic orders were compared without spin–orbit coupling, which is strong on Ru, and can change which is lowest."], "caution": "Some of these results are doubtful; see the notes after them.", "values": {"magnetic_order": "antiferromagnetic", "kind_of_order_is_decided_in_this_method": true, "net_moment_μB_per_formula_unit": 0.0, "site_moments_μB": {"Ru1": [1.18, -1.18], "Ru2": [1.11, -1.11], "O2": [0.06, -0.06, 0.0], "O3": [0.08, -0.08, 0.0]}, "with_spin_orbit": {"sizes_of_spin_moments_μB": {"Ru": 1.12}}, "without_it_on_the_same_k_points": {"sizes_of_spin_moments_μB": {"Ru": 1.13}}, "list_of_orders": [{"order": "the ground state's order (spins opposed in 2/3 of the Ru1–Ru2 pairs at 3.59 Å and 1/3 of the Ru2–Ru2 pairs at 6.21 Å)", "energy_meV_per_magnetic_atom": -75}, {"order": "spins opposed in 2/3 of the Ru1–Ru2 pairs at 3.59 Å and 2/3 of the Ru2–Ru2 pairs at 6.21 Å", "energy_meV_per_magnetic_atom": -72}, {"order": "spins opposed in 1/3 of the Ru1–Ru2 pairs at 3.59 Å and 1/3 of the Ru2–Ru2 pairs at 6.21 Å", "energy_meV_per_magnetic_atom": -56}, {"order": "spins opposed in all of the Ru1–Ru2 pairs at 3.59 Å and none of the Ru2–Ru2 pairs at 6.21 Å", "energy_meV_per_magnetic_atom": -50}, {"order": "parallel spins", "energy_meV_per_magnetic_atom": 0}]}, "structure": {"cell": {"a": 7.222, "c": 17.611}, "sites": [["Y", "9d", 0.5, 0, 0.5], ["Bi", "3a", 0, 0, 0], ["Ru", "3b", 0, 0, 0.5], ["Ru", "9e", 0.5, 0, 0], ["O", "6c", 0, 0, 0.129], ["O", "18h", 0.1377, 0.8623, 0.6956], ["O", "18h", 0.1402, 0.8598, 0.4453]], "relaxed_in": "r²SCAN", "starting_structure": "a calculated one from the Materials Project"}, "ground_state": {"method": "r²SCAN", "program": "dft", "energy_above_hull_meV_per_atom": 4}, "notes_on_the_results": {"notes": ["By their coarse meshes of k-points, the list's energies can be several meV off.", "One compound that might be among its lowest competing phases, Bi₁₅Ru₁₆O₅₅ (from the Materials Project, space group Cm, with 172 atoms in its primitive cell), went uncalculated, so the energy above the hull may be too low.", "Spins are opposed in 2/3 of the Ru1–Ru2 pairs at 3.60 Å and in 2/3 of the Ru2–Ru2 pairs at 3.61 Å.", "This is the lowest state found from nine collinear starts. The list's distances and energies, per Ru, are from rougher runs with fewer k-points, on the structure relaxed from parallel spins. With the two compared states relaxed and with the full k-points, this state lies 85 meV per Ru below parallel spins. The list leaves out further states, from −54 up.", "In its magnetic order, a distortion shifts atoms by up to 0.06 Å, which is averaged out in the structure that is given. Before that averaging, Ru2 has 6 O (1 at 1.98, 3 at 1.99 and 2 at 2.01 Å); Ru1 has 6 O (2 at 1.99, 2 at 2.00 and 2 at 2.02 Å).", "The ground state's band edges weren't searched for again with spin–orbit coupling, so its gap with that may be too wide.", "Without a U, the gap in r²SCAN of a compound with moments on an open d shell can be several times too narrow."]}}